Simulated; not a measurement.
{"formula": "ZrCo2Ge2", "space_group": "I4/mmm", "property": "optical response and colour of a metal", "method": {"name": "r²SCAN", "program": "dft", "known_error": "In our tests on 21 metals, its reflectance near 633 nm missed the measured one by 4 percentage points in the median, but by 19 to 28 in copper, TiN and AuAl₂, and in an earlier test by 38 in VN."}, "notes": ["The spectrum is that of independent particles, without local fields or spin–orbit coupling. The free electrons' damping isn't calculated, but taken as 0.1 eV. The transitions between bands are smeared by 0.1 eV, and their lifetimes, which would smooth peaks and dips, are left out.", "A reflectance is a flat surface's at normal incidence, and the colour is that of its mirror reflection in daylight. They and ε are means over polarisations. The film is free-standing and has that mean ε, and the sunlight is AM1.5G. The sphere is far smaller than the wavelength, and a value for a range is a mean over photon energy.", "These are the figures of the magnetic order that is given, and can change much with that order. The plasma energy and colour can be far off if the moments are false. Its magnetic order, with its orbitals, has less symmetry than the structure, and so adds to any difference between polarisations. Domains, or warmth, would average that part out.", "The lowest plasmon is taken as the first energy at which ε₁ rises through zero with an ε₂ under 2, or under 5 if that zero is sharp. The strongest peak of energy loss can lie far higher. Over 8 eV ε₁ often grazes zero, so the plasmon can be many eV wide, and another zero could have counted. Its energy hasn't been tested against measurement.", "The remaining notes are on the crystal's structure and ground state.", "r²SCAN puts the magnetic metals Cr, Fe and Co too low in energy beside many of their compounds, so one that has been made can seem unstable, most of all where that element is among its competing phases.", "r²SCAN can give a metal moments that are too large, or that the real one lacks, and can choose the wrong order."], "caution": "The crystal's structure or ground state is in some doubt; see the notes after the results.", "structure": {"cell": {"a": 3.853, "c": 9.811}, "sites": [["Zr", "2a", 0, 0, 0], ["Co", "4d", 0, 0.5, 0.25], ["Ge", "4e", 0, 0, 0.3758]], "relaxed_in": "r²SCAN", "starting_structure": "a calculated one from the Open Quantum Materials Database"}, "values": {"unscreened_plasma_energy_of_free_electrons_eV": 3.49, "polarisation_of_plasmon_and_onset": "along c", "lowest_plasmon_eV": 18.55, "interband_onset_eV": null, "reflectance_percent": {"450 nm": 42, "550 nm": 45, "633 nm": 44, "650 nm": 44}, "permittivity_at_633_nm": {"ε1": 5.0, "ε2": 14}, "interband_ε2": {"0.5 eV": 62, "0.75 eV": 38, "1 eV": 29, "1.25 eV": 21, "1.5 eV": 16, "2 eV": 14, "3 eV": 14, "5 eV": 13}, "colour_CIELAB": {"L*": 72, "a*": -1, "b*": 2, "C*": 2}, "sunlight_absorbed_by_an_opaque_piece_percent": 48, "daylight_through_a_10_nm_film_percent": 29, "width_of_hyperbolic_range_eV": null, "absorption_of_a_small_sphere_in_water_um2_per_um3": {"400 to 700 nm": 13, "700 to 1350 nm": 7.1}, "mean_interband_ε2_from_800_to_2500_nm": 31}, "ground_state": {"method": "r²SCAN", "program": "dft", "energy_above_hull_meV_per_atom": 47, "magnetic_order": "antiferromagnetic", "kind_of_order_is_decided_in_this_method": false}, "notes_on_the_results": {"notes": ["The free electrons' plasma energy is 3.49 eV (3.0 across c and 4.3 along c). The plasmon is given for light polarised along c, where the crystal conducts best. That polarisation's ε₁ first rises through zero at 1.55 eV, but with an ε₂ of 12 that is too damped to count as a plasmon. The lowest zero that is sharp, or has little loss, is the plasmon at 18.55 eV.", "Up to 8 eV, the mean ε₂ of the transitions between bands has a local peak of 13 at 5.0 eV. For light polarised along c, the ε₂ of the transitions between bands is already over 1 at 0.3 eV, the lowest energy that is looked at, so no onset is given. A clear window, in which it stays under 1 just above the plasmon, is looked for only where the plasmon lies under 5 eV.", "At 633 nm, depending on the polarisation, it reflects 46% across c and 39% along c, a contrast of 7 points.", "The absorption of a small sphere of it in water has no strong, clear peak between 0.5 and 5 eV, but rises to 34 μm² per μm³ by 5 eV. The sphere's plasmon needs ε₁ near −3.5 and a small ε₂.", "From 0.63 eV to 1.12 eV, ε₁ is negative for one polarisation and positive for another, and that is the widest of several such stretches. But to count as hyperbolic it has to be larger in size than ε₂ in both, and no such range is 0.05 eV wide. Within that stretch it comes nearest at 0.96 eV, where ε is 1.2 + 33i across c and −21 + 28i along c.", "The order of its spins splits polarisations that the structure makes alike, so its contrast between polarisations and any hyperbolic range may owe something to that order, and aren't given as values.", "The remaining notes are on the crystal's structure and ground state.", "The magnetic order is undecided, since the lowest states are too close to rank with confidence.", "In its magnetic order, a distortion strains the crystal by up to 1.2%, which is averaged out in the structure that is given."]}, "run_times": {"this_property": ["r²SCAN single point with independent-particle optics (10 atoms, 600 k-points, 300-point k-mesh for the optics, 151 bands, k·p interpolation between the k-points, spin-polarised): 77 s on 16 vCPUs (AMD EPYC)."]}}